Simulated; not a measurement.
{"material": "amorphous La₀.₈Mg₀.₂O₁.₄ on 4H-SiC", "family": "amorphous insulators on GaN and silicon carbide", "design": {"channel": "4H-SiC", "host": "La", "guest": "Mg", "share": 0.2, "nitrogen": 0}, "what": "one cell of amorphous La₀.₈Mg₀.₂O₁.₄", "formula": "La32Mg8O56", "method": "Quenched from the melt with the learned potential PET-MAD, which also gave the vibrations, and relaxed with its cell in r²SCAN (our DFT code). The gap with vibrations is from one snapshot, so its difference from the gap at rest is noisy. A gap is at Γ. It passes over one filled level for every 20 anions, and up to as many empty ones that are spread over fewer than ten atoms. The optical permittivity is from r²SCAN in VASP.", "check_against_measurements": {"summary": "Barriers for holes were compared with 18 photoemission values from three groups, mostly of simple oxides on GaN. A change of insulator within one group's values was 0.63 eV off, against 1.03 eV for predicting no change, but among the metal oxides alone it was hardly better than predicting no change. Barriers for electrons failed the same check (1.6 eV off, no better than no change), and oxynitrides, the interface's own dipole and the other properties are unchecked.", "properties": {"barrier for holes": {"bar": "missed, with an error in a change of 0.63 eV, where 0.5 was allowed and predicting no change gives 1.03", "least_change_taken_as_resolved": "0.65 eV"}}, "failed": {"barrier for electrons": "an error in a change of 1.63 eV, against a bar of 0.50 and 1.60 for predicting no change"}}, "known_limit": "Against 12 measured cases on GaN and SiC, ten of this method's conduction edges were within about 0.8 eV, as often high as low. MgO's was about 3 eV too low, and that of an oxide of Al and Ti 1.5 eV too high. So a change in the barrier for electrons between insulators was no better than predicting none.", "caveats": ["By our own rule, a cell is partly crystallised if its cations' strongest Bragg peak is over half a perfect crystal's. Glassy ones have 0.15 to 0.4 of it, and some lie between.", "The hybrid's gaps of these glasses can miss those of real films by about 2 eV either way. Silica's is 9.9 eV against a measured 8.9 (Afanas'ev and Stesmans, 2000), and MgO's barriers on GaN are 2.3 eV for holes and 0.1 for electrons, against a measured 1.2 and 2.8 (Supardan and colleagues, 2019)."], "quench_ps": 14.1, "partly_crystallised": false, "density_g_cm3": 5.435, "optical_permittivity_zz": 3.917, "gap_ev": {"r2scan": 3.722, "hse06": 4.692, "dielectric_dependent_pbe0": 5.467, "dielectric_dependent_pbe0_with_vibrations": 5.334}, "cations": {"La": {"anions_around": 5.906, "median_bond_angstrom": 2.445}, "Mg": {"anions_around": 4.0, "median_bond_angstrom": 1.968}}, "largest_force_left_ev_angstrom": 0.052, "structure_from_learned_potential": {"lattice_angstrom": [[11.859, 0.0, 0.0], [0.0, 11.859, 0.0], [0.0, 0.0, 11.859]], "sites_fractional": [["La", 0.8034, 0.7923, 0.6834], ["O", 0.7172, 0.7089, 0.839], ["La", 0.4767, 0.5255, 0.1815], ["O", 0.7889, 0.4019, 0.0105], ["O", 0.3194, 0.3105, 0.5872], ["O", 0.6383, 0.9011, 0.6544], ["La", 0.1344, 0.259, 0.6684], ["La", 0.5176, 0.8408, 0.2552], ["La", 0.8661, 0.0533, 0.8467], ["La", 0.9623, 0.6595, 0.4382], ["La", 0.2773, 0.7935, 0.056], ["La", 0.8002, 0.3001, 0.6712], ["La", 0.3928, 0.2667, 0.3933], ["O", 0.3069, 0.4699, 0.0652], ["O", 0.6697, 0.0264, 0.9061], ["O", 0.0935, 0.3263, 0.0425], ["Mg", 0.7741, 0.8408, 0.4122], ["O", 0.4631, 0.7961, 0.9414], ["La", 0.9674, 0.3935, 0.9138], ["O", 0.9831, 0.6854, 0.6731], ["O", 0.7648, 0.7049, 0.5096], ["O", 0.0996, 0.4399, 0.7525], ["O", 0.9671, 0.2174, 0.815], ["O", 0.8477, 0.4763, 0.7702], ["Mg", 0.6383, 0.2015, 0.2481], ["O", 0.5535, 0.1617, 0.3814], ["La", 0.3646, 0.5109, 0.5765], ["Mg", 0.7582, 0.3924, 0.1749], ["O", 0.637, 0.3274, 0.807], ["La", 0.3373, 0.0154, 0.5741], ["O", 0.5972, 0.3476, 0.1644], ["O", 0.1677, 0.1017, 0.0667], ["O", 0.3684, 0.6934, 0.2069], ["O", 0.8688, 0.7812, 0.2963], ["O", 0.045, 0.3395, 0.2685], ["La", 0.7656, 0.6649, 0.1706], ["O", 0.3269, 0.226, 0.2173], ["O", 0.3857, 0.9403, 0.1425], ["O", 0.9387, 0.4847, 0.5231], ["Mg", 0.3641, 0.8102, 0.8155], ["La", 0.2438, 0.5215, 0.8746], ["O", 0.4627, 0.2017, 0.9444], ["Mg", 0.7259, 0.985, 0.068], ["O", 0.3137, 0.9524, 0.8866], ["La", 0.6446, 0.2465, 0.9945], ["O", 0.2484, 0.1117, 0.4357], ["O", 0.8431, 0.9607, 0.4991], ["La", 0.4399, 0.2717, 0.7547], ["O", 0.0373, 0.0537, 0.2845], ["O", 0.1581, 0.0216, 0.6587], ["La", 0.9052, 0.3386, 0.3997], ["O", 0.8952, 0.7497, 0.0563], ["O", 0.3978, 0.4664, 0.7707], ["O", 0.1772, 0.8541, 0.2168], ["O", 0.6142, 0.5946, 0.0385], ["O", 0.5993, 0.6545, 0.2928], ["O", 0.0872, 0.8315, 0.4744], ["La", 0.0242, 0.0294, 0.484], ["O", 0.8825, 0.0348, 0.0514], ["O", 0.8041, 0.5025, 0.2894], ["O", 0.6537, 0.8419, 0.1012], ["O", 0.3822, 0.875, 0.4167], ["La", 0.9977, 0.7285, 0.9037], ["O", 0.5006, 0.1038, 0.6563], ["La", 0.1512, 0.7874, 0.6536], ["La", 0.6763, 0.5179, 0.8636], ["La", 0.1495, 0.0312, 0.8785], ["O", 0.6251, 0.9026, 0.4075], ["La", 0.2857, 0.2622, 0.0335], ["Mg", 0.9777, 0.5234, 0.6747], ["O", 0.7512, 0.1138, 0.6953], ["La", 0.9905, 0.8833, 0.168], ["O", 0.2462, 0.2167, 0.8256], ["La", 0.1247, 0.4838, 0.169], ["La", 0.5235, 0.7888, 0.5489], ["Mg", 0.6178, 0.032, 0.7488], ["O", 0.4526, 0.4588, 0.388], ["La", 0.2458, 0.0428, 0.2508], ["O", 0.804, 0.2457, 0.2378], ["O", 0.0708, 0.5586, 0.9853], ["O", 0.5377, 0.5993, 0.5814], ["O", 0.9558, 0.8979, 0.7863], ["O", 0.6181, 0.0954, 0.1234], ["O", 0.7191, 0.3387, 0.5056], ["La", 0.2408, 0.7372, 0.3634], ["O", 0.9714, 0.2176, 0.551], ["O", 0.2288, 0.7118, 0.8424], ["O", 0.2264, 0.6413, 0.5438], ["La", 0.6568, 0.5255, 0.4438], ["La", 0.6708, 0.0685, 0.5079], ["La", 0.4781, 0.002, 0.9895], ["O", 0.0896, 0.6239, 0.2964], ["Mg", 0.6146, 0.7499, 0.9673], ["O", 0.3616, 0.8334, 0.6572], ["O", 0.0999, 0.8635, 0.9931], ["La", 0.9882, 0.1881, 0.1506]]}, "structure_after_r2scan": {"lattice_angstrom": [[11.753, -0.094, 0.028], [-0.094, 12.042, 0.059], [0.028, 0.059, 11.951]], "sites_fractional": [["La", 0.8051, 0.7944, 0.6812], ["O", 0.7215, 0.7083, 0.8404], ["La", 0.4746, 0.5241, 0.1822], ["O", 0.7918, 0.4023, 0.0132], ["O", 0.3184, 0.3033, 0.5851], ["O", 0.6368, 0.9026, 0.6541], ["La", 0.13, 0.2587, 0.6702], ["La", 0.52, 0.8383, 0.2549], ["La", 0.8654, 0.0548, 0.84], ["La", 0.9634, 0.6588, 0.4383], ["La", 0.2773, 0.7925, 0.0566], ["La", 0.793, 0.3042, 0.6745], ["La", 0.3959, 0.2616, 0.3914], ["O", 0.3083, 0.467, 0.0651], ["O", 0.6678, 0.0271, 0.9042], ["O", 0.0906, 0.325, 0.0441], ["Mg", 0.7768, 0.8381, 0.4131], ["O", 0.4648, 0.8008, 0.9418], ["La", 0.9702, 0.3937, 0.9128], ["O", 0.9838, 0.6852, 0.6775], ["O", 0.765, 0.7028, 0.5098], ["O", 0.1029, 0.4419, 0.7525], ["O", 0.9574, 0.224, 0.8084], ["O", 0.849, 0.4762, 0.7719], ["Mg", 0.6388, 0.2003, 0.2474], ["O", 0.559, 0.1597, 0.3844], ["La", 0.3582, 0.5041, 0.5722], ["Mg", 0.7592, 0.3923, 0.1773], ["O", 0.6348, 0.3317, 0.8087], ["La", 0.3364, 0.0188, 0.5762], ["O", 0.5965, 0.3461, 0.1645], ["O", 0.1679, 0.1008, 0.0674], ["O", 0.3642, 0.6892, 0.2043], ["O", 0.8702, 0.7822, 0.2952], ["O", 0.0454, 0.3407, 0.2689], ["La", 0.7657, 0.6655, 0.173], ["O", 0.3291, 0.22, 0.2177], ["O", 0.3866, 0.9369, 0.1443], ["O", 0.9482, 0.4864, 0.5241], ["Mg", 0.3651, 0.8159, 0.8173], ["La", 0.2469, 0.5241, 0.8744], ["O", 0.4614, 0.2017, 0.9461], ["Mg", 0.7267, 0.9879, 0.0647], ["O", 0.3156, 0.9562, 0.8844], ["La", 0.6445, 0.248, 0.9956], ["O", 0.2506, 0.1049, 0.4312], ["O", 0.8457, 0.9534, 0.506], ["La", 0.4364, 0.2701, 0.7564], ["O", 0.0348, 0.0508, 0.2844], ["O", 0.156, 0.0329, 0.6588], ["La", 0.9066, 0.3434, 0.4027], ["O", 0.8961, 0.7462, 0.0562], ["O", 0.3925, 0.4617, 0.7651], ["O", 0.173, 0.8507, 0.2149], ["O", 0.6133, 0.5969, 0.0408], ["O", 0.597, 0.6546, 0.2925], ["O", 0.0913, 0.8318, 0.4759], ["La", 0.0272, 0.0291, 0.4841], ["O", 0.8842, 0.0402, 0.0455], ["O", 0.8028, 0.5036, 0.2894], ["O", 0.6566, 0.8442, 0.1011], ["O", 0.3849, 0.8687, 0.4166], ["La", 0.997, 0.7278, 0.9026], ["O", 0.497, 0.1055, 0.6598], ["La", 0.1553, 0.7843, 0.6514], ["La", 0.6811, 0.5198, 0.87], ["La", 0.1496, 0.0303, 0.8803], ["O", 0.6278, 0.9005, 0.4063], ["La", 0.2844, 0.2615, 0.0358], ["Mg", 0.9798, 0.5251, 0.6759], ["O", 0.7475, 0.1165, 0.6931], ["La", 0.988, 0.8859, 0.1619], ["O", 0.2419, 0.2178, 0.8284], ["La", 0.1242, 0.484, 0.1679], ["La", 0.5186, 0.7883, 0.5495], ["Mg", 0.614, 0.0313, 0.748], ["O", 0.4466, 0.4548, 0.3848], ["La", 0.2445, 0.0395, 0.2484], ["O", 0.8053, 0.2477, 0.2416], ["O", 0.0719, 0.5585, 0.9847], ["O", 0.5282, 0.6, 0.5744], ["O", 0.9538, 0.8981, 0.7861], ["O", 0.6215, 0.0966, 0.1227], ["O", 0.7204, 0.3504, 0.5075], ["La", 0.2406, 0.7376, 0.361], ["O", 0.9714, 0.215, 0.545], ["O", 0.231, 0.7126, 0.8424], ["O", 0.232, 0.6442, 0.5439], ["La", 0.6535, 0.5283, 0.4427], ["La", 0.6754, 0.0623, 0.5081], ["La", 0.4782, 0.0037, 0.992], ["O", 0.0922, 0.6148, 0.3017], ["Mg", 0.6165, 0.7516, 0.9682], ["O", 0.3619, 0.8403, 0.66], ["O", 0.1, 0.8631, 0.9905], ["La", 0.9866, 0.189, 0.1553]]}, "run_times": ["r²SCAN and HSE06 on the channel's crystal in our DFT code (8 atoms): 8 s on 16 vCPUs (Intel Xeon).", "melt, quench and vibrations of the glass with PET-MAD, 6 runs (96 atoms): 672 to 782 s each on 4 vCPUs (Intel Xeon).", "r²SCAN relaxation of the glass in our DFT code, 6 runs (96 atoms): 94 to 1,003 s each on 16 vCPUs (AMD EPYC).", "levels of the glass in our DFT code, once with HSE06 and twice with dielectric-dependent PBE0, 6 runs (96 atoms): 298 to 543 s each on 16 vCPUs (AMD EPYC, Intel Xeon).", "melt and quench of the insulator on the channel with PET-MAD, 10 runs (264 atoms): 1,046 to 1,795 s each on 16 vCPUs (AMD EPYC).", "r²SCAN relaxation of the stack in our DFT code, 10 runs (360 atoms): 270 to 713 s each on 16 vCPUs (AMD EPYC, Intel Xeon)."]}